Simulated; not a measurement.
{"formula": "Sc10Sb3Te3", "space_group": "P-62m", "property": "electron–phonon coupling and superconductivity", "method": {"name": "An attempt at harmonic phonons and their coupling to the electrons by linear response in r²SCAN, without spin–orbit coupling, and then at the isotropic Eliashberg equations, with an assumed μ* of 0.13, the conventional value (arXiv:cond-mat/9604124), which we take at the phonons' root mean square energy", "program": "dft", "known_error": "In our tests on 39 superconductors it gave 0.3 to 5.5 times the measured transition temperature, and typically 1.3 times, on 20 its λ was typically 1.5 times the value inferred from experiment, and a few metals that hardly superconduct, or don't, got transitions of up to 12 K."}, "notes": ["The remaining notes are on the crystal's structure and ground state.", "r²SCAN can give a metal moments that are too large, or that the real one lacks, and can choose the wrong order."], "caution": "Some of these results are doubtful; see the notes after them.", "values": {"electron_phonon_coupling_lambda": null, "superconducting_temperature_K": null}, "structure": {"cell": {"a": 8.495, "c": 5.839}, "sites": [["Sc", "3f", 0.2522, 0, 0], ["Sc", "3g", 0.7471, 0, 0.5], ["Sc", "4h", "1/3", "2/3", 0.2513], ["Sb", "3f", 0.6163, 0, 0], ["Te", "3g", 0.3823, 0, 0.5]], "relaxed_in": "r²SCAN", "starting_structure": "a calculated one from the Alexandria database"}, "ground_state": {"method": "r²SCAN", "program": "dft", "energy_above_hull_meV_per_atom": 64, "magnetic_order": "antiferromagnetic"}, "notes_on_the_results": {"notes": ["No value is given. The ground state has moments, which a run in PBEsol didn't keep, and this calculation is of the crystal without them.", "The run's numbers follow all the same. They may be far off.", "The DFT code relaxed the crystal again in r²SCAN, where its volume is 0.1% smaller. Linear response gave its harmonic phonons and their coupling to the electrons, on a mesh that stands for a supercell 12 Å wide. The electrons' smearing of 0.4 eV, with which the phonons were calculated, can hide a weak charge-density wave. For the sums over the Fermi surface, the phonons and their coupling were interpolated onto a much denser mesh.", "Coupling: λ = 0.34, with 0.68 states per eV per atom at r²SCAN's Fermi level. The phonons that couple have a logarithmic mean of 17.0 meV and a root mean square of 19.7 meV, so λ⟨ω²⟩ = 133 meV². That product goes inversely as the mass of the atoms that move, so it weighs light atoms most, and compares the strength of scattering only between crystals of like masses. The highest phonon is 35.8 meV.", "Phonons under 17.9 meV give half of λ. By wavevector, the 41% of the zone that couples most strongly gives half. The three lowest of the 48 branches give 8%. By the atoms that move, Sc gives 0.20, Sb gives 0.07 and Te gives 0.07.", "Transition: the isotropic Eliashberg equations give none down to 0.1 K with an assumed repulsion of μ* = 0.13, and 0.27 K with 0.10.", "The coupling makes the electrons 1 + λ = 1.34 times as heavy, and with that their heat capacity over the temperature is γ = 34.27 mJ/(mol K²) per formula unit. The bands alone give a plasma energy of E = 2.5 eV and a Fermi speed of v = 0.29 × 10⁶ m/s, in the mean over directions. With no isotropic transition, no gap, penetration depth or coherence length is given.", "With an eighth of the points on the mesh for the Fermi surface, λ comes out 2% lower. The full mesh's density of states is within 3% of the converged one. The phonons' own mesh wasn't refined."]}, "run_times": {"this_property": ["r²SCAN single point, 2 runs (16 atoms): 21 s (36 k-points) and 77 s (324 k-points) on 4 vCPUs (Intel Xeon).", "r²SCAN relaxation (16 atoms, 175 k-points, 5 steps): 27 s on 16 vCPUs (Intel Xeon).", "r²SCAN DFPT electron–phonon coupling with its ground state, Boltzmann resistivity and Eliashberg equations (16 atoms, 6×6×6 k-mesh, 2×2×2 q-mesh, 14×14×14 fine k- and q-mesh): 24 min on 60 vCPUs (Intel Xeon).", "Together these used 24 vCPU-hours."]}}